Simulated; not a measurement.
{"formula": "NaLaGa4S8", "space_group": "Fddd", "property": "point defect", "of": {"defect": "Zr on La's site", "site": ["La", "8a", 0.125, 0.125, 0.125]}, "method": {"name": "DD-RSH-CAM supercell at one k-point, with the atoms held where r²SCAN left them after a search in PBEsol, and corrected for its size", "program": "VASP 6.6.1, with our DFT code for the band gap and the permittivities, and pydefect 0.10.1 for the correction", "known_error": "Seventeen donors' levels were 0.19 eV from measured ones on average, but the six deeper than 0.1 eV were 0.4 off and the worst 1.7."}, "notes": ["Charges from +1 to −1 were calculated, in a supercell of 56 atoms whose images lie 11.9 Å apart. There, at one mean-value k-point, away from Γ, VASP relaxed eleven defect structures with PBEsol, and then, with r²SCAN, the best at each charge that the defect held. A relaxation stops, often at its first step in the second functional, once it is predicted to gain under 4 meV more in the first or 8 meV in the second, and that gain is counted. One that runs out of steps may have up to 50 meV left. The size correction (after Kumagai and Oba) uses a static permittivity of 9.1 to 11.0 by axis. Of two sites it is on the one that is lowest at a charge of +1, by 0.15 eV in PBEsol. Its other charges were started only there, and on another site its levels may differ.", "VASP then ran DD-RSH-CAM on three of the defect's structures and on the perfect cell, with the atoms held. Those are the states that were stable in r²SCAN or might become so, with any other spin that lay lowest in PBEsol but that neither of the two could hold, and the hybrid hasn't tested any other charge. The valence-band top is the perfect cell's highest level, moved by r²SCAN's step from its k-point to the true top, and the gap of 3.8 eV is DD-RSH-CAM's by our DFT code. DD-RSH-CAM's share of exact exchange falls from 100% at short range to 19% at long range, which is the inverse of the crystal's electronic permittivity, and is half way between at 0.4 Å.", "Where Zr has a partly filled d or f shell, its levels are less sure, since its structures and spins come from semilocal functionals, and a hybrid too can misplace such a shell. Much of the conduction-band bottom lies on La, whose 4f levels r²SCAN misplaces, so the defect's levels are less sure than usual.", "Only the nearest neighbours are listed, so longer bonds may be left out.", "The remaining notes are on the crystal's structure and ground state.", "The gap in r²SCAN is typically 20 to 30% too narrow, by our tests."], "structure": {"origin_choice": 2, "cell": {"a": 12.205, "b": 20.365, "c": 20.518}, "sites": [["Na", "16g", 0.125, 0.125, 0.3719], ["La", "8a", 0.125, 0.125, 0.125], ["La", "8b", 0.125, 0.125, 0.625], ["Ga", "32h", 0.0855, 0.3047, 0.2501], ["Ga", "32h", 0.1244, 0.2612, 0.7522], ["S", "32h", 0.0034, 0.3438, 0.4974], ["S", "32h", 0.0022, 0.0016, 0.0838], ["S", "32h", 0.0042, 0.0019, 0.5834], ["S", "32h", 0.0149, 0.0802, 0.751]], "relaxed_in": "r²SCAN", "starting_structure": "a calculated one from the Materials Project"}, "values": {"host_band_gap_eV": 3.83, "stable_charges": [1, 0], "transition_levels": [{"charges": "+1/0", "above_valence_band_eV": 2.33, "below_conduction_band_eV": 1.51}]}, "ground_state": {"method": "r²SCAN", "program": "our DFT code", "energy_above_hull_meV_per_atom": 0, "magnetic_order": "none"}, "notes_on_the_results": {"notes": ["As the Fermi level rises through the gap, the defect's charge goes from +1 to 0. (+1/0) lies 2.33 eV above the valence-band top and 1.51 eV below the conduction-band bottom. No negative state was found to be stable in the gap (though the crossing (0/−1) lies only 0.37 eV inside the conduction band).", "Counting from the valence-band top, the study from r²SCAN's energies, in HSE06's gap of 3.2 eV, has (+1/0) at 2.02 eV. That puts (+1/0) 1.20 eV below HSE06's conduction-band bottom.", "At a charge of +1, it has 8 S at 2.77 to 2.83 Å, where La had 8 S at 3.04 Å. At a charge of 0, with one unpaired electron and 86% of the atoms' spin on one Zr, it has 8 S at 2.85 to 2.88 Å, where La had 8 S at 3.04 Å."]}, "run_times": {"this_property": ["Our DFT code, r²SCAN DFPT permittivity and Born charges with their ground state (56 atoms, 16 k-points, further k-points of its own for the field's response): 2.0 min on 16 vCPUs (Intel Xeon).", "Our DFT code, RPA@r²SCAN dielectric matrix at one q-point with its ground state (56 atoms, 1 k-point, 5,319 empty bands, 100 eV screening cutoff): 13 min on 16 vCPUs (Intel Xeon).", "Our DFT code, DD-RSH-CAM single point (56 atoms, 4 k-points): 4.3 min on 32 vCPUs (AMD EPYC).", "Our DFT code, r²SCAN single point (56 atoms, 2×2×2 k-mesh): 27 s on 4 vCPUs (AMD EPYC).", "Our DFT code, HSE06 single point (56 atoms, 4 k-points): 2.7 min on 32 vCPUs (Intel Xeon).", "Our DFT code, r²SCAN single point with band energies (56 atoms, 3×3×3 k-mesh, bands at 4 k-points): 14 s on 16 vCPUs (AMD EPYC).", "Our DFT code, r²SCAN DFPT Γ-point phonons, permittivity and Born charges with their ground state (56 atoms, 16 k-points, further k-points of its own for the field's response): 8.1 min on 16 vCPUs (AMD EPYC).", "pydefect, finite-size charge corrections, 13 runs: 2 to 3 s each on 4 vCPUs (AMD EPYC), summing to 28 s.", "Its runs, timed or not, include those on the perfect crystal, and the semilocal search for the defect's structures."]}}